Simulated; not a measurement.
{"formula": "LiCd2(SeO3)2(OH)", "space_group": "P2_1/c", "property": "band gap", "method": {"name": "HSE06, without phonons or spin–orbit coupling, but for the values that name the coupling", "program": "dft", "known_error": "In our tests on crystals other than halides to which it gave 4 to 6 eV, HSE06 missed 14 measured band gaps by 0.4 eV on average, nearly always too narrow, and 28 edges of absorption by as much, either way."}, "notes": ["HSE06's band edges were sought on its k-mesh, at points where the ground state's bands lie at or near their edges, and where its own levels pointed to a narrower gap. So a place that symmetry doesn't fix is usually taken from those bands, and is only rough.", "Coordinates of k are in the reciprocal axes of the conventional cell."], "structure": {"cell": {"a": 5.81, "b": 10.278, "c": 11.509, "beta": 90.32}, "sites": [["Li", "4e", 0.127, 0.1895, 0.1393], ["Cd", "4e", 0.1214, 0.6018, 0.1039], ["Cd", "4e", 0.3519, 0.6187, 0.7936], ["H", "4e", 0.3282, 0.0867, 0.4508], ["Se", "4e", 0.12, 0.0893, 0.8452], ["Se", "4e", 0.3984, 0.6661, 0.4972], ["O", "4e", 0.0182, 0.2243, 0.7762], ["O", "4e", 0.1211, 0.0034, 0.168], ["O", "4e", 0.1374, 0.7311, 0.4612], ["O", "4e", 0.2252, 0.0137, 0.4386], ["O", "4e", 0.2941, 0.0176, 0.7435], ["O", "4e", 0.4275, 0.2509, 0.0937], ["O", "4e", 0.4425, 0.747, 0.6252]], "relaxed_in": "r²SCAN", "starting_structure": "a measured one from the Crystallography Open Database"}, "values": {"band_gap_eV": 5.12, "gap_type": "indirect, but nearly direct", "valence_top_at": "near k = (0, 0.33, 0)", "conduction_bottom_at": "near k = (0, 0, 0.33)", "least_direct_gap_eV": 5.15, "least_direct_gap_at": "near k = (0, 0, 0.33)", "band_gap_with_spin_orbit_eV": 5.12}, "ground_state": {"method": "r²SCAN", "program": "dft", "energy_above_hull_meV_per_atom": 0, "band_gap_eV": 4.14, "magnetic_order": "none"}, "notes_on_the_results": {"notes": ["At their nearest, the two edges' k-points lie 0.27 Å⁻¹ apart.", "Spin–orbit coupling doesn't change the gap in r²SCAN on this structure, and so is taken not to change HSE06's."]}, "run_times": {"this_property": ["HSE06 single point with band energies (52 atoms, 8 k-points, bands at 7 k-points): 35 s on 32 vCPUs (AMD EPYC).", "r²SCAN+SOC single point with band energies (52 atoms, 16 k-points, with a search for the band edges over many further k-points): 60 s on 16 vCPUs (AMD EPYC).", "Together these used 35 vCPU-minutes.", "Of these, the runs added for a study of the band edges with spin–orbit coupling (methods run: r²SCAN+SOC) used 16 vCPU-minutes.", "A calculation may also rest on runs that weren't added for it."]}}